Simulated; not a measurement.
{"formula": "MgCd4Se5", "space_group": "R3m", "property": "surface energy and band edges", "of": {"face": "(0 1 -1 2)", "terminations": ["Se, with Cd at 0.37 Å, Se at 0.76 Å and Mg at 1.12 Å beneath it as cut", "Cd, with Se at 0.37 Å, Cd at 0.73 Å, Se at 1.10 Å, Cd at 1.46 Å, Se at 1.83 Å and Mg at 2.20 Å beneath it as cut"]}, "method": {"name": "r²SCAN+rVV10 on a slab", "program": "dft"}, "notes": ["The cut breaks 6.6 Cd–Se (2.64 Å) and 1.3 Mg–Se (2.59 Å) bonds per nm², for the two new faces together.", "The slab's two sides differ, so its energy and stress are their means, and any pair of numbers is in the order of the terminations.", "The slab is bare and stoichiometric. A learned potential (PET-OMat) chose its cut.", "The remaining notes are on the crystal's structure and ground state.", "The gap in r²SCAN+rVV10 is typically 20 to 30% too narrow, by our tests."], "caution": "Some of these results are doubtful; see the notes after them.", "structure": {"cell": {"a": 4.292, "c": 52.504}, "sites": [["Mg", "3a", 0, 0, 0], ["Cd", "3a", 0, 0, 0.1998], ["Cd", "3a", 0, 0, 0.3982], ["Cd", "3a", 0, 0, 0.6005], ["Cd", "3a", 0, 0, 0.7991], ["Se", "3a", 0, 0, 0.1495], ["Se", "3a", 0, 0, 0.3478], ["Se", "3a", 0, 0, 0.5503], ["Se", "3a", 0, 0, 0.7488], ["Se", "3a", 0, 0, 0.9512]], "relaxed_in": "r²SCAN+rVV10", "starting_structure": "a calculated one from the Alexandria database", "slab": {"atoms": 50, "thickness_A": 18.4, "surface_cell": {"a": 4.29, "b": 17.68, "gamma": 90.0}}}, "values": {"mean_surface_energy_J_per_m2": null, "ionisation_energy_eV": null, "electron_affinity_eV": null}, "ground_state": {"method": "r²SCAN+rVV10", "program": "dft", "energy_above_hull_meV_per_atom": 7, "magnetic_order": "none"}, "notes_on_the_results": {"notes": ["As cut, the slab seems to have an electric field inside, from a polar cut or from charge that passes between its sides, and it wasn't relaxed. Another termination of this face needn't have one. Such a field tilts a slab's levels, and makes its energy depend on its thickness. So its figures are unreliable, and none is given as a value."], "on_the_method": {"known_error": "None applies, since it gives no value."}}, "run_times": {"this_property": ["The learned potential PET-OMat, first guess at the structure, which DFT may not use (10 atoms): 8 s on 4 vCPUs (AMD EPYC).", "The learned potential PET-OMat, screening and relaxations of candidate slabs, 4 runs (at most 128 atoms): from 62 s (1 face) to 5.9 min (14 faces) on 16 vCPUs (AMD EPYC), summing to 11 min.", "r²SCAN+rVV10 relaxation in a fixed cell, 4 runs (cell with vacuum): from 43 s (50 atoms, 3 k-points, 5 steps) to 2.2 min (80 atoms, 4 k-points, 4 steps) on 16 vCPUs (AMD EPYC), summing to 5.8 min.", "r²SCAN+rVV10 single point, 19 runs: from 20 s (50 atoms, 2 k-points, cell with vacuum) to 11 min (100 atoms, 28 k-points, cell with vacuum) on 16 vCPUs (AMD EPYC), summing to 46 min.", "r²SCAN+rVV10 single point, 4 runs (10 atoms): from 26 s (72 k-points) to 42 s (70 k-points) on 4 vCPUs (AMD EPYC), summing to 2.1 min.", "r²SCAN+rVV10 single point with band energies, 2 runs (80 atoms, cell with vacuum): 4.9 min (5 k-points, bands at 15 k-points) and 5.5 min (6 k-points, bands at 17 k-points) on 16 vCPUs (AMD EPYC).", "r²SCAN+rVV10 single point with band energies, 2 runs (10 atoms, bands at 1 k-point): 12 s (25 k-points) and 15 s (64 k-points) on 4 vCPUs (AMD EPYC).", "HSE06 single point (10 atoms, 64 k-points): 36 s on 16 vCPUs (AMD EPYC).", "HSE06 single point, 2 runs (50 atoms, cell with vacuum): 40 min (2 k-points) and 71 min (3 k-points) on 16 vCPUs (AMD EPYC).", "Together these used 49 vCPU-hours.", "These runs were for 6 cuts of its faces together."]}}